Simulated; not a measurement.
{"formula": "In4Sn3Bi2", "space_group": "C2/m", "property": "electric field gradients and quadrupole couplings", "method": {"name": "r²SCAN+rVV10", "program": "dft", "known_error": "In our tests on 74 crystals, 83 quadrupole couplings of various elements lay typically 10% from the measured ones, and within 25% four times in five, though small ones can be far off."}, "notes": ["The gradients are for atoms at rest. Vzz is the tensor's principal value of largest size. A coupling is the size of eQVzz/h, for the isotope's tabulated quadrupole moment Q (Stone, IAEA, INDC(NDS)-0833, 2021, and for Bi arXiv:2503.19488). A site's number counts its element's sites in the structure's order. The gradients are calculated with harder PAW data than usual, which can change the gradients at elements other than Bi by about a tenth.", "Spin–orbit coupling is left out, which can move the gradients at and beside In, Sn and Bi. In our tests it moved some heavy elements' by next to nothing, and Bi's in Bi₂Se₃ by over half."], "values": {"sites": {"In1": {"Vzz_1e21_V_per_m2": 7.13, "asymmetry": 0.54, "isotope": "115In", "quadrupole_coupling_size_MHz": 133, "highest_NQR_line_MHz": 21.6}, "In2": {"Vzz_1e21_V_per_m2": -5.1, "asymmetry": 0.51, "isotope": "115In", "quadrupole_coupling_size_MHz": 95.2, "highest_NQR_line_MHz": 15.5}, "Sn1": {"Vzz_1e21_V_per_m2": 13.4, "asymmetry": 0.7}, "Sn2": {"Vzz_1e21_V_per_m2": -8.42, "asymmetry": 0.21}, "Bi": {"Vzz_1e21_V_per_m2": -10.9, "asymmetry": 0.08, "Vzz_axis": "towards a neighbouring In", "isotope": "209Bi", "quadrupole_coupling_size_MHz": 111, "highest_NQR_line_MHz": 18.5}}}, "structure": {"cell": {"a": 7.116, "b": 5.42, "c": 13.597, "beta": 101.58}, "sites": [["In", "4i", 0.1682, 0, 0.4485], ["In", "4i", 0.4112, 0, 0.0999], ["Sn", "2a", 0, 0, 0], ["Sn", "4i", 0.4942, 0, 0.6571], ["Bi", "4i", 0.1574, 0, 0.7735]], "relaxed_in": "r²SCAN+rVV10", "starting_structure": "a calculated one from the Alexandria database"}, "ground_state": {"method": "r²SCAN+rVV10", "program": "dft", "energy_above_hull_meV_per_atom": 81, "magnetic_order": "none"}, "notes_on_the_results": {"notes": ["By Löwdin's projections, Bi's p orbital along the axis of Vzz holds 1.04 electrons, and the two across it 0.99 each on average. These counts move charge from anions to cations, so they compare only between sites with like neighbours, and to about 0.03 electron. In our tests an imbalance of under 0.2 electron followed the gradient poorly.", "At In1, In2, Sn1 and Sn2, a coarser mesh of k-points may change the gradient by up to a quarter, or by 0.04 × 10²¹ V/m² where it is small."]}, "run_times": {"this_property": ["r²SCAN+rVV10 single point with electric field gradients, 2 runs (9 atoms, 800 eV cutoff): 69 s (784 k-points) and 2.0 min (1,620 k-points) on 16 vCPUs (AMD EPYC).", "r²SCAN+rVV10 single point (9 atoms, 363 k-points): 15 s on 16 vCPUs (AMD EPYC).", "Together these used 55 vCPU-minutes."]}}